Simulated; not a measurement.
{"formula": "SrCa2FeH8", "space_group": "P-3m1", "property": "band gap", "method": {"name": "HSE06, without phonons or spin–orbit coupling, but for the values that name the coupling", "program": "dft", "known_error": "In our tests on eight compounds of Cr, Fe, Co or Ni without moments, HSE06's gap was always wider than the measured one, by 0.5 to 2.3 eV, about as much as it lay above plain r²SCAN's."}, "notes": ["If this gap lies between the filled and the empty d levels of Fe, HSE06 may overstate it, since in pyrite it sets such levels over 1 eV farther apart than GW does (Zhang and Jiang, 2021, Front. Chem. 9, 747972)."], "values": {"band_gap_eV": 3.39, "gap_type": "indirect", "valence_top_at": "A", "conduction_bottom_at": "M", "least_direct_gap_eV": 4.09, "least_direct_gap_at": "M", "band_gap_with_spin_orbit_eV": 3.37}, "structure": {"cell": {"a": 4.827, "c": 6.814}, "sites": [["Sr", "1a", 0, 0, 0], ["Ca", "2d", "1/3", "2/3", 0.3641], ["Fe", "1b", 0, 0, 0.5], ["H", "2d", "1/3", "2/3", 0.0413], ["H", "6i", 0.1536, 0.8464, 0.639]], "relaxed_in": "r²SCAN", "starting_structure": "a calculated one from the Alexandria database"}, "ground_state": {"method": "r²SCAN", "program": "dft", "energy_above_hull_meV_per_atom": 62, "band_gap_eV": 2.34, "magnetic_order": "none"}, "notes_on_the_results": {"notes": ["The gap with spin–orbit coupling is HSE06's, less the 0.02 eV that the coupling takes from the gap in r²SCAN on this structure."]}, "run_times": {"this_property": ["HSE06 single point with band energies (12 atoms, 100 k-points, bands at 5 k-points): 22 s on 16 vCPUs (Intel Xeon).", "r²SCAN+SOC single point with band energies (12 atoms, 100 k-points, with a search for the band edges over many further k-points): 6 s on 16 vCPUs (Intel Xeon).", "Together these used 7.5 vCPU-minutes.", "Of these, the runs added for a study of the band edges with spin–orbit coupling (methods run: r²SCAN+SOC) used 96 vCPU-seconds.", "A calculation may also rest on runs that weren't added for it."]}}